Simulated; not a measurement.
{"formula": "PdSO4", "space_group": "C2/c", "property": "point defect", "of": {"defect": "interstitial Cu"}, "method": {"name": "DD-RSH-CAM supercell at one k-point, with the atoms held where r²SCAN left them after a search in PBEsol, and corrected for its size", "program": "VASP 6.6.1, with our DFT code for the band gap and the permittivities, and pydefect 0.10.1 for the correction", "known_error": "Only four levels of V to Ni in semiconductors were checked, which were 0.5 eV from measured ones on average and up to 1.2."}, "notes": ["Charges from +3 to −1 were calculated, in a supercell of 48 atoms whose images lie 9.6 Å apart. There, at one mean-value k-point, away from Γ, VASP relaxed eleven defect structures with PBEsol, and then, with r²SCAN, the best at each charge that the defect held. A relaxation stops, often at its first step in the second functional, once it is predicted to gain under 4 meV more in the first or 8 meV in the second, and that gain is counted. One that runs out of steps may have up to 50 meV left. The size correction (after Kumagai and Oba) uses a static permittivity of 5.1 to 6.4 by axis.", "Where Cu has a partly filled d or f shell, its levels are less sure, since its structures and spins come from semilocal functionals, and a hybrid too can misplace such a shell. This method has missed carriers that trap themselves on low-spin Co in its oxides, so it may miss one on Pd here, and a level near a band edge may in truth be deeper.", "Each charge's spin was chosen at a k-point that splits degenerate levels, and in PBEsol unless another came close there, so a higher one may be the true one. Only its likeliest places were calculated, so a lower one may have been missed. Only the nearest neighbours are listed, so longer bonds may be left out.", "The remaining notes are on the crystal's structure and ground state.", "In our tests on compounds of Rh, Ir, Pd, Pt or Au with oxygen or a halogen, the gap in r²SCAN was typically 30 to 50% narrower than HSE06's, which may itself be too wide."], "caution": "Some of these results are doubtful; see the notes after them.", "structure": {"cell": {"a": 7.471, "b": 6.02, "c": 7.691, "beta": 99.67}, "sites": [["Pd", "4c", 0.25, 0.25, 0], ["S", "4e", 0, 0.0779, 0.25], ["O", "8f", 0.0135, 0.2173, 0.0932], ["O", "8f", 0.1682, 0.0577, 0.7856]], "relaxed_in": "r²SCAN", "starting_structure": "a calculated one from the Materials Project"}, "values": {"host_band_gap_eV": 5.65, "stable_charges": [2, 1, 0], "transition_levels": [{"charges": "+2/+1", "above_valence_band_eV": 2.05, "below_conduction_band_eV": 3.6}, {"charges": "+1/0", "above_valence_band_eV": 3.13, "below_conduction_band_eV": 2.52}]}, "ground_state": {"method": "r²SCAN", "program": "our DFT code", "energy_above_hull_meV_per_atom": 9, "magnetic_order": "none"}, "notes_on_the_results": {"notes": ["VASP then ran DD-RSH-CAM on three of the defect's structures and on the perfect cell, with the atoms held. Those are the states that were stable in r²SCAN or might become so, with any other spin that lay lowest in PBEsol but that neither of the two could hold, and the hybrid hasn't tested any other charge. The valence-band top is the perfect cell's highest level, moved by r²SCAN's step from its k-point to the true top, and the gap of 5.6 eV is DD-RSH-CAM's by our DFT code. DD-RSH-CAM's share of exact exchange falls from 100% at short range to 26% at long range, which is the inverse of the crystal's electronic permittivity, and is half way between at 0.4 Å. Where a band edge is made of d levels whose shell isn't full, DD-RSH-CAM's gap can be far too wide: by 1 to 3 eV in the monoxides from MnO to NiO (Liu et al., 2020, J. Phys.: Condens. Matter 32, 015502). In our tests it is 0.7 eV too wide in TiO₂, whose shell is empty, and in LiCoO₂, whose cobalt has no moment, it is 6.5 eV where HSE06 gives 4.2.", "As the Fermi level rises through the gap, the defect's charge goes from +2 to +1, then 0. (+2/+1) lies 2.05 eV above the valence-band top and 3.60 eV below the conduction-band bottom. (+1/0) lies 3.13 eV above the valence-band top and 2.52 eV below the conduction-band bottom. No negative state was found to be stable in the gap.", "Counting from the valence-band top, the study from r²SCAN's energies, in HSE06's gap of 3.2 eV, has (+2/+1) at 0.40 eV; (+1/0) at 1.88 eV. That puts (+2/+1) 2.75 eV and (+1/0) 1.27 eV below HSE06's conduction-band bottom. Not all of that study's levels are settled.", "At a charge of +1, it has 2 O at 1.89 to 1.95 Å. At a charge of 0, with one unpaired electron and 86% of the atoms' spin on one Pd, it has 2 O at 1.90 to 1.95 Å. At a charge of +2, with one unpaired electron and 90% of the atoms' spin on one Cu, it has 3 O at 1.89 to 2.14 Å.", "At a charge of +2, DD-RSH-CAM leaves a force of 1.2 eV/Å, net of any in the perfect cell, on an atom, so that state might gain up to some tenths of an eV by relaxing.", "The remaining notes are on the crystal's structure and ground state.", "The crystal lies 9 meV per atom above another structure of this formula, one from OQMD in space group P4_2/m."]}, "run_times": {"this_property": ["Our DFT code, r²SCAN DFPT permittivity and Born charges with their ground state (12 atoms, 147 k-points, further k-points of its own for the field's response): 57 s on 4 vCPUs (Intel Xeon 6975P-C).", "Our DFT code, RPA@r²SCAN dielectric matrix at one q-point with its ground state (12 atoms, 4 k-points, 711 empty bands, 150 eV screening cutoff): 13 s on 16 vCPUs (Intel Xeon).", "Our DFT code, DD-RSH-CAM single point (12 atoms, 108 k-points): 71 s on 16 vCPUs (Intel Xeon).", "Our DFT code, r²SCAN single point (12 atoms, 63 k-points): 6 s on 4 vCPUs (Intel Xeon Platinum 8488C).", "Our DFT code, HSE06 single point (12 atoms, 108 k-points): 41 s on 16 vCPUs (Intel Xeon).", "Our DFT code, r²SCAN single point with band energies (12 atoms, 108 k-points, bands at 4 k-points): 6 s on 4 vCPUs (AMD EPYC 9R45).", "Our DFT code, r²SCAN DFPT Γ-point phonons, permittivity and Born charges with their ground state (12 atoms, 147 k-points, further k-points of its own for the field's response): 6.8 min on 4 vCPUs (AMD EPYC 7R43).", "pydefect, finite-size charge corrections, 15 runs: 2 to 3 s each on 4 vCPUs (AMD EPYC), summing to 35 s.", "Its runs, timed or not, include those on the perfect crystal, and the semilocal search for the defect's structures."]}}